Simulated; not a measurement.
{"step": "(Cp)* → CHCHCHCHCH*", "abbreviations": {"Cp": "cyclopentadienyl, C5H5"}, "face": "Ni₂Al₃(10-11)", "about": "Part of a network of reactions for the thermal atomic layer deposition of Ni2Al3 on itself. The slab was cut from the crystal at rev-vdW-DF2's lattice (a = 4.023, c = 4.895 Å), and is 8.5 Å thick, with its lowest 56% of atoms held and Al outermost. In rev-vdW-DF2 it had the lowest surface energy of 27 endings of 9 low-index faces that aren't polar, each in its smallest cell, at chemical potentials midway between those of the film's equilibria with its two neighbouring solids. In rev-vdW-DF2's tests of this slab with Cl, CO and an adatom, a finer k-mesh than the energies' moved an energy of adsorption by up to 0.01 eV (0.9%), a wider cell (where the site was the same) by 0.01 eV (0.9%), and more held layers by 0.04 eV (2.9%), where the percentages are of those energies' mean size.", "method": "Plane-wave PAW DFT in our DFT code. rev-vdW-DF2 made the structures and vibrations, from starts that learned potentials proposed, and r²SCAN+rVV10, optB88-vdW and RPBE are single points on those structures. optB88-vdW is close kin to rev-vdW-DF2, so their agreement shows little, and RPBE has no dispersion, so it binds large fragments too weakly. A star marks what is adsorbed. Each fragment is alone in its cell on a clean face, where a film that grows is crowded and rough. Energies are electronic, with no zero-point energy unless they say so. The slab is Al60Ni30, with its lowest 50 atoms held, in a cell of 1.21 nm² by 25 Å, with a dipole correction. Its k-mesh is 2×2 shifted for structures and 3×3 for energies, which are extrapolated from a Gaussian smearing of 0.2 eV. Each energy had a search for lower electronic states. rev-vdW-DF2's also tested for a magnet, and the other methods have spin only where it found one. Wavenumbers are with the slab held still, so by the reduced mass the stretch of a bond to one of its atoms is too low, by up to about half where that atom is much the lighter. Reactants and products are each at their lowest found, and apart, from runs that aren't among those timed here. Atoms count as bonded within 1.22 times the sum of their covalent radii plus 0.1 Å, and hollows of different stacking aren't told apart.", "search": "The learned potential PET-MAD began 18 scans and 40 guesses with the bonds half made, and refined the lowest, which it also tried at 24 other places. Another learned potential climbed from 32 copies of the lowest tops. DFT tried 4 of the lowest paths, and a lower one may exist. Moves between sites and conformers are taken to be faster than the step. One calculator jumped between all these structures, which is the likely cause of any warning on its trajectory's energy.", "known_errors": ["Against 15 barriers of small molecules on Ru, Rh, Ir and NiAl, derived from measurements (three are those of functionals that match molecular beams, one of them RPBE), the mean absolute error was 0.41 eV (46% of the mean size) in rev-vdW-DF2, 0.50 (55%) in r²SCAN+rVV10, 0.35 (39%) in optB88-vdW and 0.16 (18%) in RPBE. On average rev-vdW-DF2 put the 7 from the gas 0.56 eV (77%) too low, the 5 splittings on the surface 0.29 eV (31%) too low and the 3 recombinations 0.28 eV (22%) too high. In rev-vdW-DF2, 29 differences between them of over 0.2 eV (0.87 on average) were 58% off, and 86% had the right sign. So rev-vdW-DF2 missed our pass mark (0.2 eV and 25%, with differences under 50% off and 85% right in sign). RPBE met it. Trends between faces are barely tested. No measured case had a halogen, a precursor or a large ligand, or was on Mo or a silicide.", "A random 162 steps were searched again on PET-MAD alone, about three times as hard and from another seed. In rev-vdW-DF2 its top was over 0.1 eV lower (about 14% of a typical barrier) in 24, and that much higher in 11. Only 10 of the lower ones were converged saddles that lead to the products, and those were at most 0.5 eV lower.", "As a test of the program alone, VASP made r²SCAN+rVV10 single points on the same structures for 1099 steps of smaller fragments without spin. Its barriers differed from our DFT code's by a mean 0.004 eV (0.6% of their mean size), and by at most 0.03."], "outcome": "The top is a saddle that was converged on DFT's forces, with a negative curvature along its mode. DFT relaxations from its two sides gave the structures before and after it. Those could stop at 0.05 eV/Å, so either may be a shelf and no true minimum.", "top_above_the_reactants_eV": {"rev-vdW-DF2": 1.62, "r²SCAN+rVV10": 1.6, "optB88-vdW": 1.63, "RPBE": 1.69, "range": "0.09 eV, 6% of their mean size (0.03 eV without RPBE)"}, "reaction_energy_eV": {"rev-vdW-DF2": 0.2, "r²SCAN+rVV10": 0.08, "optB88-vdW": 0.13, "RPBE": 0.31, "range": "0.23 eV, 128% of their mean size (0.12 eV without RPBE)", "signs": "agree"}, "rates": {"about": "By transition-state theory, at kT/h over the highest in free energy of the top and the two sides, with no tunnelling, diffusion or count of equivalent paths. Where two fragments meet, a constant is per site, and is to be multiplied by both coverages. The adsorbate's atoms vibrate harmonically on a rigid slab, with imaginary modes and those under 50 cm⁻¹ raised to that, which understates the entropy of what is loosely bound.", "°C": [200, 300, 400], "forward": {"rev-vdW-DF2_zero_point_change_to_the_top_eV": -0.09, "rev-vdW-DF2_prefactor_over_the_top_at_300_°C_per_s": "1.4e+13", "log10_rate_constant_per_s": {"rev-vdW-DF2": [-3.3, -0.3, 1.7], "r²SCAN+rVV10": [-3.1, -0.2, 1.8], "optB88-vdW": [-3.4, -0.4, 1.7], "RPBE": [-4.0, -1.0, 1.2], "range": [0.9, 0.8, 0.6], "range_without_RPBE": [0.3, 0.2, 0.1]}}, "backward": {"rev-vdW-DF2_zero_point_change_to_the_top_eV": -0.02, "rev-vdW-DF2_prefactor_over_the_top_at_300_°C_per_s": "2.5e+13", "log10_rate_constant_per_s": {"rev-vdW-DF2": [-1.6, 1.1, 3.0], "r²SCAN+rVV10": [-2.7, 0.1, 2.2], "optB88-vdW": [-2.4, 0.4, 2.4], "RPBE": [-1.1, 1.5, 3.3], "range": [1.6, 1.4, 1.1], "range_without_RPBE": [1.1, 1.0, 0.8]}}}, "in_rev-vdW-DF2": {"apart": {"(Cp)*": "C to 1 Al (×3)", "CHCHCHCHCH*": "C to 2 Al (×2); C to 1 Al (×2)"}, "along_the_path": {"before": {"eV_against_the_top_on_the_structures_mesh": -1.39, "parting_C1–C9_Å": 1.48, "bonded": "C to 1 Al (×4)"}, "top": {"eV_against_the_top_on_the_structures_mesh": 0.0, "parting_C1–C9_Å": 2.15, "bonded": "C to 2 Al (×2); C to 1 Al (×2)"}, "after": {"eV_against_the_top_on_the_structures_mesh": -0.71, "parting_C1–C9_Å": 2.85, "bonded": "C to 2 Al (×2); C to 1 Al"}}, "at_the_top": {"bonds_to_the_slab_Å": {"C1–Al(s)": [2.11, 2.31], "C5–Al(s)": [2.21], "C7–Al(s)": [2.12], "C9–Al(s)": [2.01, 2.25]}, "own_bonds_Å": {"C1–C3": 1.42, "C3–C5": 1.42, "C5–C7": 1.48, "C7–C9": 1.45}, "bader_charge_e": -2.4, "bader_charges_e": {"C1": -0.81, "C3": -0.1, "C5": -0.4, "C7": -0.41, "C9": -0.82}, "work_function_eV": {"clean": 3.87, "with_it": 3.64}, "largest_move_of_a_slab_atom_Å": 0.32, "wavenumbers_cm-1": "406i 106 140 182 258 289 394 483 496 553 676 712 747 797 865 884 912 987 1039 1070 1168 1173 1271 1319 1379 2929 2974 2998 3025 3044", "structure_Å": "C1 0.00 0.00 1.85; H2 0.96 0.16 2.37; C3 -0.83 -1.04 2.33; H4 -0.42 -1.91 2.85; C5 -2.24 -0.92 2.16; H6 -2.89 -1.62 2.69; C7 -2.66 0.50 2.11; H8 -3.36 0.79 2.91; C9 -1.60 1.42 1.76; H10 -1.58 2.35 2.35; Al(s) -0.40 1.50 0.14; Al(s) 0.36 -0.99 0.02; Al(s) -2.46 -1.78 0.13; Al(s) -3.09 1.05 0.11"}}, "run_times": ["a search for a fragment's poses with the learned potential PET-MAD (100 atoms): 547 s on 16 vCPUs (AMD EPYC).", "a search for a step's saddles with the learned potential PET-MAD (100 atoms): 1,047 s on 16 vCPUs (Intel Xeon).", "rev-vdW-DF2 search for a saddle and its ends in our DFT code, with the learned potential PET-MAD choosing the steps, 2 runs (100 atoms): 436 to 835 s each on 16 vCPUs (AMD EPYC).", "rev-vdW-DF2 relaxation of a slab in our DFT code (90 atoms): 31 s on 16 vCPUs (AMD EPYC).", "rev-vdW-DF2 single point on a slab in our DFT code, with a search for lower electronic states, 3 runs (90 to 100 atoms): 43 to 650 s each on 16 vCPUs (AMD EPYC, Intel Xeon).", "r²SCAN+rVV10 single point on a slab in our DFT code, with a search for lower electronic states, 2 runs (90 to 100 atoms): 135 to 142 s each on 16 vCPUs (AMD EPYC).", "optB88-vdW single point on a slab in our DFT code, with a search for lower electronic states, 2 runs (90 to 100 atoms): 32 to 51 s each on 16 vCPUs (AMD EPYC).", "RPBE single point on a slab in our DFT code, with a search for lower electronic states, 2 runs (90 to 100 atoms): 31 to 42 s each on 16 vCPUs (AMD EPYC).", "searches for saddles and their ends with a learned potential, and not DFT (100 atoms): 6 s on one shared H100.", "rev-vdW-DF2 force constants of an adsorbate by finite differences in our DFT code, 2 runs (100 atoms): 488 to 513 s each on 16 vCPUs (AMD EPYC)."]}